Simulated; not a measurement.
{"formula": "LaS", "space_group": "Fm-3m", "property": "the elastic constants, and the bulk, shear and Young's moduli", "method": {"name": "small strains, starting from the crystal as relaxed in PBEsol", "program": "our DFT code", "run_in": "PBEsol", "as_run": ["Our DFT code strained the relaxed crystal, in PBEsol."], "in_general": "The cell is strained slightly along each independent direction, its atoms are relaxed, and the elastic constants are read from the stresses, in the ground state's own method and magnetic order. The moduli are Hill's means for a dense polycrystal at 0 K. They say how a perfect crystal gives at first, and nothing of when it yields or breaks. Our DFT code, VASP or ABINIT gives the forces and stresses, and our own scripts fit the constants to them. Outside our DFT code they also relax the atoms, and they correct VASP's stress for its cutoff."}, "notes": ["Our DFT code strained the relaxed crystal, in PBEsol."], "caution": "Some of these results are doubtful; see the notes after them.", "values": {"bulk_modulus_in_GPa": 90, "shear_modulus_in_GPa": 42, "Young's_modulus_in_GPa": 110}, "structure": {"cell": {"a": 5.805}, "sites": [["La", "4a", 0, 0, 0], ["S", "4b", 0.5, 0.5, 0.5]], "relaxed_in": "PBEsol", "starting_structure": "a measured one from the Crystallography Open Database"}, "notes_on_the_results": {"notes": ["Elastic constants in GPa (atoms relaxed under strains of about 2%): C₁₁ = 220, C₁₂ = 25.5, C₄₄ = 22.5.", "A polycrystal, by Hill's mean: bulk modulus 90.2 GPa, shear modulus 42.4 GPa, Young's modulus 110 GPa, Poisson's ratio 0.30. The crystal is so anisotropic that the mean is only a rough guide, since Reuss's and Voigt's bounds put the shear modulus between 32.5 and 52.3 GPa."]}, "run_times": {"this_calculation": ["Our DFT code, PBEsol relaxation in a fixed cell for the elastic constants, 2 runs (2 atoms, 20×20×20 k-mesh, 1 step): 4 to 13 s each on 16 vCPUs (Intel Xeon)."]}}